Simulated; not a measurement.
{"formula": "Ti8BiSb2", "space_group": "C2/m", "property": "orbital make-up of the electronic states", "method": {"name": "r²SCAN, with Löwdin's projections of the states", "program": "our DFT code", "known_error": "In our tests on 61 crystals, our DFT code and VASP agreed within 0.05 eV on a centre and 1 point on a share nine times in ten, but another choice of orbitals often changes a share by 10 to 60% of itself, and typically moves a centre by 0.1 eV, or by 0.3 for an early metal's d and 0.7 for a metal's p."}, "notes": ["Our DFT code projects the states on free atoms' orbitals, made orthogonal by Löwdin's method, and our own script averages over energy, so counts and shares are approximate.", "A shell's centre is the mean energy of the middle 80% of its filled states, over all its element's atoms, and its marks are the means around their 10% and 90% points. Its count includes its share of the bonds, so a formally empty shell has one too.", "Energies are from the Fermi level, and states are counted down to −17 eV. A shell may have gaps between its marks, so its centre is a mean and needn't be a level. Weight in a distant band can pull a mark far out, and the centre too.", "Densities of states are of both spins, and are converged to about 5%, except beside narrow peaks and in dips. Those at the Fermi level are averaged over about 0.1 eV, so beside a steep edge they take in its tail.", "The rest of the states lies in shells that aren't named, such as most elements' outer s, or in no orbital, as between the atoms. Most metals' empty p shells aren't projected on, so their neighbours' counts and shares take in part of that weight.", "These states are calculated without spin–orbit coupling, which would split Bi 6p and Sb 5p.", "The remaining notes are on the crystal's structure and ground state.", "r²SCAN can give a metal moments that are too large, or that the real one lacks, and can choose the wrong order."], "caution": "The crystal's structure or ground state is in some doubt; see the notes after the results.", "values": {"filled_shells": {"Ti 3d": {"electrons_per_atom": 3.0, "centre_eV": -1.41, "lower_mark_eV": -3.8, "upper_mark_eV": -0.4}, "Bi 6s": {"electrons_per_atom": 1.6, "centre_eV": -12.1, "lower_mark_eV": -12.6, "upper_mark_eV": -10.0}, "Bi 6p": {"electrons_per_atom": 3.8, "centre_eV": -3.98, "lower_mark_eV": -5.4, "upper_mark_eV": -1.9}, "Sb 5s": {"electrons_per_atom": 1.6, "centre_eV": -10.39, "lower_mark_eV": -11.2, "upper_mark_eV": -7.4}, "Sb 5p": {"electrons_per_atom": 3.8, "centre_eV": -3.77, "lower_mark_eV": -5.4, "upper_mark_eV": -1.6}}, "states_at_the_fermi_level_per_eV_per_atom": 0.55, "mean_states_per_eV_per_atom_in_ranges_from_the_fermi_level": {"−1.5 to 0 eV": 1.09, "−0.3 to 0 eV": 0.61, "0 to 0.3 eV": 0.63, "0 to 1.5 eV": 1.06}, "shares_at_the_fermi_level_percent": {"Ti 3d": 88, "Sb 5p": 3, "Bi 6p": 1, "the rest": 8}, "states_at_the_fermi_level_per_eV_per_atom_of_its_element": {"Ti 3d": 0.67, "Bi 6s": 0.005, "Bi 6p": 0.062, "Sb 5s": 0.009, "Sb 5p": 0.086}}, "structure": {"cell": {"a": 16.258, "b": 3.82, "c": 7.162, "beta": 110.89}, "sites": [["Ti", "4i", 0.0791, 0, 0.4576], ["Ti", "4i", 0.1777, 0, 0.928], ["Ti", "4i", 0.351, 0, 0.7774], ["Ti", "4i", 0.4558, 0, 0.2587], ["Bi", "2a", 0, 0, 0], ["Sb", "4i", 0.2939, 0, 0.3333]], "relaxed_in": "r²SCAN", "starting_structure": "a calculated one from the Alexandria database"}, "ground_state": {"method": "r²SCAN", "program": "our DFT code", "energy_above_hull_meV_per_atom": 75, "magnetic_order": "antiferromagnetic"}, "notes_on_the_results": {"notes": ["Within 1.5 eV of the Fermi level the density of states, per eV and atom and averaged over about 0.1 eV, is highest (1.44) at −1.25 eV. It stays above half of that from −1.73 to −0.33 eV, which reaches beyond those 1.5 eV. Within 1.5 eV of the Fermi level it is lowest (0.55) at the Fermi level.", "The remaining notes are on the crystal's structure and ground state.", "In its magnetic order, a distortion strains the crystal by up to 0.2% and shifts atoms by up to 0.01 Å, which is averaged out in the structure that is given."]}, "run_times": {"this_property": ["Our DFT code, r²SCAN single point with density of states (22 atoms, 150 k-points, 810-point k-mesh for the density of states, spin-polarised): 3.3 min on 16 vCPUs (AMD EPYC)."]}}